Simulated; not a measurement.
{"formula": "NaAl11O17", "space_group": "P6_3/mmc", "property": "relaxed structure and ground state", "method": {"name": "vdW-DF3-opt2", "program": "VASP 6.6.1", "in_general": "The crystal is relaxed with density functional theory in VASP, a plane-wave PAW code, using vdW-DF3-opt2, a nonlocal van der Waals functional, with spin. DFT starts from a learned potential's guess (PET-MAD or PET-OMat) where that lies near the starting structure, and from the starting structure too where the guess goes far. A few collinear magnetic orders are tried wherever a moment survives, and the relaxation keeps the starting symmetry unless such an order lowers it. All this is at 0 K, for perfectly ordered crystals, without zero-point energy, spin–orbit coupling or a Hubbard U. VASP gives the energies, forces and stresses, and our own optimiser moves the atoms and the cell, with the stress corrected for the finite cutoff.", "caveats": ["Real β-alumina has extra Na and O, disordered in its conducting planes. This is the ideal NaAl₁₁O₁₇."]}, "values": {"volume_Å3_per_atom": 10.72, "density_g_per_cm3": 3.16, "formation_energy_eV_per_atom": -3.163, "band_gap_eV": 4.47, "least_direct_gap_eV": 4.47, "magnetic_order": "none"}, "structure": {"cell": {"a": 5.625, "c": 22.68}, "sites": [["Na", "2c", "1/3", "2/3", 0.25], ["Al", "2a", 0, 0, 0], ["Al", "4f", "1/3", "2/3", 0.5248], ["Al", "4f", "1/3", "2/3", 0.6754], ["Al", "12k", 0.1674, 0.3348, 0.1068], ["O", "2d", "1/3", "2/3", 0.75], ["O", "4e", 0, 0, 0.1417], ["O", "4f", "1/3", "2/3", 0.0554], ["O", "12k", 0.157, 0.314, 0.5499], ["O", "12k", 0.4966, 0.9932, 0.146]], "relaxed_in": "vdW-DF3-opt2", "starting_structure": "a calculated one from the Materials Project", "before_relaxation": {"space_group": "P6_3/mmc", "cell": {"a": 5.591, "c": 22.546}, "sites": [["Na", "2c", "1/3", "2/3", 0.25], ["Al", "2a", 0, 0, 0], ["Al", "4f", "1/3", "2/3", 0.525], ["Al", "4f", "1/3", "2/3", 0.6754], ["Al", "12k", 0.1675, 0.335, 0.1068], ["O", "2d", "1/3", "2/3", 0.75], ["O", "4e", 0, 0, 0.1415], ["O", "4f", "1/3", "2/3", 0.0554], ["O", "12k", 0.1571, 0.3142, 0.5499], ["O", "12k", 0.4968, 0.9936, 0.1459]]}}, "notes_on_the_results": {"notes": ["Relaxed NaAl₁₁O₁₇: space group P6_3/mmc, 58 atoms in the primitive cell, 10.72 Å³ per atom, 3.16 g/cm³", "Neighbours: Na has 9 O (6 at 2.85 and 3 at 3.25 Å). Al1 and Al4 have 6 O at 1.81 to 2.04 Å [AlO₆ octahedron, uneven bonds, angles 81 to 101°]. Al2 has 4 O (3 at 1.81 and 1 at 1.82 Å) [AlO₄ tetrahedron]. Al3 has 4 O (1 at 1.69 and 3 at 1.79 Å) [AlO₄ tetrahedron]. O1 has 2 Al at 1.69 Å (180° apart) and 3 Na at 3.25 Å. O2 has 3 Al at 1.81 Å. O3 and O4 have 4 Al at 1.81 to 2.04 Å. O5 has 3 Al (1 at 1.79 and 2 at 1.83 Å) and 1 Na at 2.85 Å. The shortest Al–Al distance is 2.80 Å and Na–Al 3.63 Å.", "Formation energy: −3.163 eV per atom, from bcc Na (space group Im-3m), fcc Al (space group Fm-3m) and O₂ molecules.", "Magnetism: no moments survive from a start with parallel spins.", "Band gap (vdW-DF3-opt2): 4.47 eV, direct, at Γ."]}, "run_times": {"this_calculation": ["The learned potential PET-MAD, first guess at the structure, which DFT may not use (58 atoms): 25 s on 4 vCPUs (AMD EPYC).", "VASP, vdW-DF3-opt2 single point (58 atoms, 16 k-points, spin-polarised, light settings): 2.0 min on 32 vCPUs (AMD EPYC).", "The learned potential PET-OMat, finite-difference Hessian to precondition DFT's relaxation, 2 runs (58 atoms): 13 to 18 s each on 4 vCPUs (AMD EPYC).", "VASP, vdW-DF3-opt2 relaxation, 2 runs (58 atoms): 8.2 min (16 k-points, 4 steps) and 12 min (54 k-points, 3 steps) on 32 vCPUs (Intel Xeon).", "VASP, vdW-DF3-opt2 single point with band energies (58 atoms, 16 k-points, bands at 31 k-points): 7.5 min on 32 vCPUs (Intel Xeon).", "Together these used 16 vCPU-hours."]}}